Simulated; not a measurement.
{"formula": "La2Pt4P3", "space_group": "I-4m2", "property": "optical response and colour of a metal", "method": {"name": "r²SCAN", "program": "dft", "known_error": "In our tests on 21 metals, its reflectance near 633 nm missed the measured one by 4 percentage points in the median, but by 19 to 28 in copper, TiN and AuAl₂, and in an earlier test by 38 in VN."}, "notes": ["The spectrum is that of independent particles, without local fields or spin–orbit coupling. The free electrons' damping isn't calculated, but taken as 0.1 eV. The transitions between bands are smeared by 0.1 eV, and their lifetimes, which would smooth peaks and dips, are left out.", "A reflectance is a flat surface's at normal incidence, and the colour is that of its mirror reflection in daylight. They and ε are means over polarisations. The film is free-standing and has that mean ε, and the sunlight is AM1.5G. The sphere is far smaller than the wavelength, and a value for a range is a mean over photon energy. The dip is the lowest clear local minimum from 390 to 750 nm, and its place is only rough.", "r²SCAN misplaces the f levels of La, so the transitions from or to them are unreliable.", "The lowest plasmon is taken as the first energy at which ε₁ rises through zero with an ε₂ under 2, or under 5 if that zero is sharp. The strongest peak of energy loss can lie far higher. Over 8 eV ε₁ often grazes zero, so the plasmon can be many eV wide, and another zero could have counted. Its energy hasn't been tested against measurement."], "values": {"unscreened_plasma_energy_of_free_electrons_eV": 2.81, "least_unscreened_plasma_energy_over_polarisations_eV": 1.62, "polarisation_of_plasmon_and_onset": "across c", "lowest_plasmon_eV": 14.21, "interband_onset_eV": null, "reflectance_percent": {"450 nm": 45, "550 nm": 39, "633 nm": 45, "650 nm": 47}, "permittivity_at_633_nm": {"ε1": 5.2, "ε2": 15}, "dip_in_reflectance": {"wavelength_nm": 560, "reflectance_percent": 39}, "interband_ε2": {"0.5 eV": 12, "0.75 eV": 19, "1 eV": 16, "1.25 eV": 24, "1.5 eV": 18, "2 eV": 14, "3 eV": 13, "5 eV": 10}, "colour_CIELAB": {"L*": 70, "a*": 4, "b*": -4, "C*": 5}, "sunlight_absorbed_by_an_opaque_piece_percent": 53, "daylight_through_a_10_nm_film_percent": 32, "width_of_hyperbolic_range_eV": 0.04, "absorption_of_a_small_sphere_in_water_um2_per_um3": {"400 to 700 nm": 13, "700 to 1350 nm": 4.8}, "mean_interband_ε2_from_800_to_2500_nm": 18}, "structure": {"cell": {"a": 4.203, "c": 19.248}, "sites": [["La", "4e", 0, 0, 0.1283], ["Pt", "4e", 0, 0, 0.3046], ["Pt", "4f", 0, 0.5, 0.5002], ["P", "2c", 0, 0.5, 0.25], ["P", "4e", 0, 0, 0.4278]], "relaxed_in": "r²SCAN", "starting_structure": "a guess, made by putting other elements into another crystal's structure, and relaxing or resizing it with learned potentials"}, "ground_state": {"method": "r²SCAN", "program": "dft", "energy_above_hull_meV_per_atom": 0, "magnetic_order": "none"}, "notes_on_the_results": {"notes": ["The free electrons' plasma energy is 2.81 eV (3.2 across c and 1.6 along c). The plasmon is given for light polarised across c, where the crystal conducts best. That polarisation's ε₁ first rises through zero at 0.58 eV, but with an ε₂ of 19 that is too damped to count as a plasmon. The lowest zero that is sharp, or has little loss, is the plasmon at 14.21 eV.", "Up to 8 eV, the mean ε₂ of the transitions between bands has local peaks of 24 at 1.3 eV and 15 at 2.8 eV. For light polarised across c, the ε₂ of the transitions between bands is already over 1 at 0.3 eV, the lowest energy that is looked at, so no onset is given. A clear window, in which it stays under 1 just above the plasmon, is looked for only where the plasmon lies under 5 eV.", "At 633 nm, depending on the polarisation, it reflects 43% across c and 49% along c, a contrast of 6 points.", "Between 0.5 and 5 eV, a small sphere of it in water absorbs with its most prominent peak at 2.04 eV, where its cross-section for each volume is 12 μm² per μm³ and ε is 3.4 + 11i for the polarisation that absorbs most. By 5 eV that cross-section has risen further, to 41. The sphere's plasmon needs ε₁ near −3.5 and a small ε₂.", "From 5.21 eV to 6.14 eV, ε₁ is negative for one polarisation and positive for another, and that is the widest of several such stretches. But to count as hyperbolic it has to be larger in size than ε₂ in both, and no such range is 0.05 eV wide. Within that stretch it comes nearest at 5.64 eV, where ε is 0.89 + 8.7i across c and −0.90 + 9.0i along c."]}, "run_times": {"this_property": ["r²SCAN single point with independent-particle optics (9 atoms, 400 k-points, 94 empty bands): 29 min on 4 vCPUs (AMD EPYC)."]}}